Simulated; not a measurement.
{"formula": "MgCuAs", "space_group": "P4/nmm", "property": "orbital make-up of the electronic states", "method": {"name": "r²SCAN, with Löwdin's projections of the states", "program": "our DFT code", "known_error": "In our tests on 61 crystals, our DFT code and VASP agreed within 0.05 eV on a centre and 1 point on a share nine times in ten, but another choice of orbitals often changes a share by 10 to 60% of itself, and typically moves a centre by 0.1 eV, or by 0.3 for an early metal's d and 0.7 for a metal's p."}, "notes": ["Our DFT code projects the states on free atoms' orbitals, made orthogonal by Löwdin's method, and our own script averages over energy, so counts and shares are approximate.", "A shell's centre is the mean energy of the middle 80% of its filled states, over all its element's atoms, and its marks are the means around their 10% and 90% points. Its count includes its share of the bonds, so a formally empty shell has one too.", "Energies are from the valence-band top, and states are counted down to −12 eV, or −17 for As 4s and As 4p. A shell may have gaps between its marks, so its centre is a mean and needn't be a level. Weight in a distant band can pull a mark far out, and the centre too.", "The shares of the highest filled and the lowest empty state are means over any states that are degenerate with them. Those within 0.3 eV can differ, since a flatter band nearby can outweigh that state.", "The remaining notes are on the crystal's structure and ground state.", "A real form can lie above another if it is made at high pressure or temperature. DFT can also misrank two forms, as r²SCAN puts rutile above anatase, and hcp Co above bcc."], "caution": "Some of these results are doubtful; see the notes after them.", "structure": {"origin_choice": 2, "cell": {"a": 3.961, "c": 6.265}, "sites": [["Mg", "2c", 0.25, 0.25, 0.321], ["Cu", "2a", 0.75, 0.25, 0], ["As", "2c", 0.25, 0.25, 0.7466]], "relaxed_in": "r²SCAN", "starting_structure": "a calculated one from the Materials Project"}, "values": {"filled_shells": {"Cu 3d": {"electrons_per_atom": 9.8, "centre_eV": -3.74, "lower_mark_eV": -4.9, "upper_mark_eV": -2.4}, "As 4s": {"electrons_per_atom": 1.8, "centre_eV": -11.99, "lower_mark_eV": -12.9, "upper_mark_eV": -7.0}, "As 4p": {"electrons_per_atom": 4.7, "centre_eV": -4.06, "lower_mark_eV": -6.7, "upper_mark_eV": -1.2}}, "shares_within_0.3_eV_of_the_valence_band_top_percent": {"As 4p": 75, "Cu 3d": 21, "As 4s": 1, "the rest": 4}, "shares_within_0.3_eV_of_the_conduction_band_bottom_percent": {"Cu 3d": 14, "As 4s": 7, "As 4p": 4, "the rest": 76}, "shares_of_the_highest_filled_state_percent": {"As 4p": 77, "Cu 3d": 21, "the rest": 2}, "shares_of_the_lowest_empty_state_percent": {"As 4s": 51, "As 4p": 3, "the rest": 46}}, "ground_state": {"method": "r²SCAN", "program": "our DFT code", "energy_above_hull_meV_per_atom": 22, "magnetic_order": "none"}, "notes_on_the_results": {"notes": ["The rest of the states lies in shells that aren't named, such as most elements' outer s, or in no orbital, as between the atoms. At the conduction-band bottom it is so large that the named shells are a poor description. Most metals' empty p shells aren't projected on, so their neighbours' counts and shares take in part of that weight.", "The remaining notes are on the crystal's structure and ground state.", "Another structure of this formula, in space group Pnma, lies 7 meV per atom below the crystal.", "In r²SCAN, a gap as narrow as this crystal's is often half the real one, or less."]}, "run_times": {"this_property": ["Our DFT code, r²SCAN single point with density of states (6 atoms, 320 k-points, 1,764-point k-mesh for the density of states): 14 s on 4 vCPUs (AMD EPYC)."]}}